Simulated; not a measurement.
{"formula": "NaSn4(PO4)3", "space_group": "R3c", "property": "Mössbauer parameters", "of": {"nucleus": "119Sn"}, "method": {"name": "r²SCAN", "program": "dft", "known_error": "In our tests its isomer shifts missed 27 measured ones by 0.12 mm/s on average, and its splittings were typically a quarter off, and too large for tin(II)."}, "notes": ["The parameters are for atoms at rest. Velocities are for the γ ray of 23.87 keV. The splitting has the sign of eQVzz, for the excited level's tabulated quadrupole moment Q of −132 mb (Stone, IAEA, INDC(NDS)-0833, 2021). A site's number counts its element's sites in the structure's order.", "The isomer shift is against CaSnO₃ or SnO₂, from the density at the nucleus by a straight line that is fitted to the measured shifts of 27 sites. How well it ranks similar crystals hasn't been tested.", "Spin–orbit coupling is left out, which can move the gradients at and beside Sn. In our tests it moved some heavy elements' by next to nothing, and Bi's in Bi₂Se₃ by over half.", "The remaining notes are on the crystal's structure and ground state.", "The gap in r²SCAN is typically 20 to 30% too narrow, by our tests."], "structure": {"cell": {"a": 9.649, "c": 24.315}, "sites": [["Na", "6a", 0, 0, 0.0028], ["Sn", "6a", 0, 0, 0.1489], ["Sn", "18b", 0.1382, 0.406, 0.4479], ["P", "18b", 0.005, 0.4553, 0.2421], ["O", "18b", 0.0228, 0.4821, 0.6865], ["O", "18b", 0.0453, 0.4371, 0.5662], ["O", "18b", 0.1491, 0.4019, 0.1183], ["O", "18b", 0.1718, 0.4901, 0.2612]], "relaxed_in": "r²SCAN", "starting_structure": "a measured one from the Crystallography Open Database"}, "values": {"sites": {"Sn1": {"isomer_shift_mm_per_s": 2.94, "quadrupole_splitting_mm_per_s": 2.43, "Vzz_1e21_V_per_m2": -29.3, "asymmetry": 0, "Vzz_axis": "along c"}, "Sn2": {"isomer_shift_mm_per_s": 3.04, "quadrupole_splitting_mm_per_s": 2.23, "Vzz_1e21_V_per_m2": -26.9, "asymmetry": 0.06, "Vzz_axis": "at 58° to its shortest bond (to O)"}}, "mean_isomer_shift_mm_per_s": 3.02}, "ground_state": {"method": "r²SCAN", "program": "dft", "energy_above_hull_meV_per_atom": 0, "magnetic_order": "none"}, "notes_on_the_results": {"notes": ["By Löwdin's projections, Sn1's valence shell holds 1.67 s and 1.35 p electrons, of which the p orbital along the axis of Vzz holds 0.69 electrons, and the two across it 0.33 each on average; Sn2's valence shell holds 1.69 s and 1.34 p electrons, of which the p orbital along the axis of Vzz holds 0.66 electrons, and the two across it 0.34 each on average. These counts move charge from anions to cations, so they compare only between sites with like neighbours, and to about 0.03 electron. In our tests such counts followed large changes of a gradient, but not always those of about 10%. In a few test crystals an s electron was worth about +3.6 mm/s of shift, and a p electron −0.4."]}, "run_times": {"this_property": ["r²SCAN single point with electric field gradients (40 atoms, 4×4×4 k-mesh): 16 s on 16 vCPUs (AMD EPYC).", "r²SCAN single point (40 atoms, 4×4×4 k-mesh): 26 s on 16 vCPUs (AMD EPYC).", "Together these used 11 vCPU-minutes."]}}